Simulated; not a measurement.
{"formula": "Cs2NaCrF6", "space_group": "R-3m", "property": "Bader charges", "method": {"name": "r²SCAN+U (U = 1 eV on Cr), with Bader's analysis of the density", "program": "our DFT code", "known_error": "In our tests on over 100 crystals, our DFT code's and VASP's mean charges of an element differed by 0.01 e in the median, and by about 0.3 e at most, in perchlorates, where our DFT code's match a calculation with all the electrons."}, "notes": ["A Bader charge is not an oxidation state: in a salt it's usually smaller, and in an alloy it also counts how the atoms share the space.", "Our own script averages the atoms' charges, and gives any maximum of the density on a bond between two like atoms of a non-metal or metalloid to those atoms.", "The remaining notes are on the crystal's structure and ground state.", "In our tests on five chlorides and bromides, the gap in r²SCAN with a U was up to 1.5 eV too narrow. We have tested no fluoride, whose gap may be several eV too narrow.", "r²SCAN+U can choose the wrong magnetic order, or give one to a crystal that really has none."], "caution": "The crystal's structure or ground state is in some doubt; see the notes after the results.", "structure": {"cell": {"a": 6.232, "c": 30.254}, "sites": [["Cs", "6c", 0, 0, 0.1279], ["Cs", "6c", 0, 0, 0.2822], ["Na", "6c", 0, 0, 0.4033], ["Cr", "3a", 0, 0, 0], ["Cr", "3b", 0, 0, 0.5], ["F", "18h", 0.142, 0.858, 0.4617], ["F", "18h", 0.1471, 0.8529, 0.0362]], "relaxed_in": "r²SCAN+U (U = 1 eV on Cr)", "starting_structure": "a measured one from the Crystallography Open Database"}, "values": {"mean_charges_e": {"Cs": 0.92, "Na": 0.9, "Cr": 2.04, "F": -0.8}, "mean_basin_volumes_Å3": {"Cs": 32.5, "Na": 8.0, "Cr": 7.4, "F": 14.9}}, "ground_state": {"method": "r²SCAN+U", "program": "our DFT code", "energy_above_hull_meV_per_atom": 0, "magnetic_order": "ferromagnetic", "kind_of_order_is_decided_in_this_method": false}, "notes_on_the_results": {"notes": ["The remaining notes are on the crystal's structure and ground state.", "The magnetic order is undecided, since the lowest states are too close to rank with confidence."]}, "run_times": {"this_property": ["Our DFT code, r²SCAN+U single point with Bader charges (20 atoms, 108 k-points, spin-polarised): 19 s on 16 vCPUs (AMD EPYC)."]}}